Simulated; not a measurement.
{"formula": "NaLiCO3", "space_group": "P1", "property": "spin–orbit splittings at the band edges", "method": {"name": "r²SCAN with spin–orbit coupling", "program": "dft", "known_error": "In our tests on 11 semiconductors with no atom heavier than tellurium, r²SCAN's split-off energies were typically 5% under the measured ones (in Carrier and Wei, arXiv:cond-mat/0403409), while its gaps are usually too narrow, and its spin splittings have had only one test against measurement (Sakano et al., arXiv:1205.3005)."}, "notes": ["The bands, and so the gap, were made self-consistent with spin–orbit coupling, with no atom moved.", "Coordinates of k are in the reciprocal axes of the conventional cell.", "The remaining notes are on the crystal's structure and ground state.", "The gap in r²SCAN is typically 20 to 30% too narrow, by our tests."], "structure": {"cell": {"a": 3.28, "b": 14.233, "c": 14.248, "alpha": 60.1, "beta": 87.51, "gamma": 87.7}, "sites": [["Na", "1a", 0, 0, 0], ["Na", "1a", -0.0028, 0.0246, 0.6874], ["Na", "1a", 0.0163, 0.7044, 0.3612], ["Na", "1a", 0.0515, 0.6381, 0.0662], ["Na", "1a", 0.072, 0.6745, 0.6754], ["Na", "1a", 0.0747, 0.3142, 0.7146], ["Na", "1a", 0.1143, 0.3248, 0.3518], ["Na", "1a", 0.9572, 0.9942, 0.3861], ["Na", "1a", 0.9935, 0.3556, 0.0355], ["Li", "1a", 0.473, 0.1959, 0.2411], ["Li", "1a", 0.4904, 0.9235, 0.2281], ["Li", "1a", 0.5091, 0.2238, 0.9325], ["Li", "1a", 0.5074, 0.8663, 0.9154], ["Li", "1a", 0.5328, 0.8796, 0.6308], ["Li", "1a", 0.5483, 0.549, 0.584], ["Li", "1a", 0.548, 0.5714, 0.9091], ["Li", "1a", 0.5634, 0.553, 0.2842], ["Li", "1a", 0.6031, 0.268, 0.555], ["C", "1a", 0.0331, 0.7655, 0.8228], ["C", "1a", 0.068, 0.4608, 0.4772], ["C", "1a", 0.5176, 0.7951, 0.4723], ["C", "1a", 0.5227, 0.7809, 0.1427], ["C", "1a", 0.5287, 0.1102, 0.7995], ["C", "1a", 0.5251, 0.1155, 0.4754], ["C", "1a", 0.5451, 0.4476, 0.8085], ["C", "1a", 0.5481, 0.4386, 0.1551], ["C", "1a", 0.9897, 0.1171, 0.1272], ["O", "1a", 0.0251, 0.7958, 0.8943], ["O", "1a", 0.0236, 0.8368, 0.7212], ["O", "1a", 0.0508, 0.6639, 0.8519], ["O", "1a", 0.0469, 0.5316, 0.3757], ["O", "1a", 0.0592, 0.4911, 0.5489], ["O", "1a", 0.0979, 0.3589, 0.5078], ["O", "1a", 0.4277, 0.1097, 0.392], ["O", "1a", 0.4383, 0.3474, 0.1663], ["O", "1a", 0.4728, 0.8807, 0.3792], ["O", "1a", 0.4683, 0.0174, 0.8081], ["O", "1a", 0.4773, 0.7007, 0.4833], ["O", "1a", 0.4912, 0.1218, 0.8832], ["O", "1a", 0.5123, 0.44, 0.9024], ["O", "1a", 0.5107, 0.8671, 0.0491], ["O", "1a", 0.528, 0.6869, 0.1503], ["O", "1a", 0.5291, 0.7887, 0.2289], ["O", "1a", 0.5236, 0.03, 0.5692], ["O", "1a", 0.5425, 0.3616, 0.8002], ["O", "1a", 0.58, 0.5413, 0.7227], ["O", "1a", 0.5887, 0.5213, 0.0599], ["O", "1a", 0.6042, 0.8043, 0.5547], ["O", "1a", 0.616, 0.4464, 0.2392], ["O", "1a", 0.6278, 0.1916, 0.7066], ["O", "1a", 0.6234, 0.2067, 0.465], ["O", "1a", 0.9899, 0.1479, 0.1985], ["O", "1a", 0.9859, 0.0153, 0.1578], ["O", "1a", 0.9933, 0.189, 0.0257]], "relaxed_in": "r²SCAN", "starting_structure": "a measured one from the Crystallography Open Database"}, "values": {"r²SCAN_gap_without_the_coupling_eV": 5.38, "r²SCAN_gap_with_the_coupling_eV": 5.38, "valence_top_at": "zone-boundary point k = (0.5, 0, 0)", "conduction_bottom_at": "Γ", "valence_spin_splitting_meV": 0, "valence_spin_splitting_coefficient_α_eV_Å": "under 0.05", "conduction_spin_splitting_meV": 0, "conduction_spin_splitting_coefficient_α_eV_Å": "under 0.05"}, "ground_state": {"method": "r²SCAN", "program": "dft", "energy_above_hull_meV_per_atom": 0, "magnetic_order": "none"}, "notes_on_the_results": {"notes": ["Without the coupling, neither edge is a threefold level that lies clear of the other bands, so no split-off energy is given.", "Spins at the valence edge: the band's two branches lie within 1 meV of each other. Near the zone-boundary point k = (0.5, 0, 0) they have no splitting that is linear in k, or one with a coefficient under 0.05 eV Å.", "Spins at the conduction edge: the band's two branches lie within 1 meV of each other. Near Γ they have no splitting that is linear in k, or one with a coefficient under 0.05 eV Å."]}, "run_times": {"this_property": ["r²SCAN+SOC single point with band energies (54 atoms, 24 k-points, with a search for the band edges over many further k-points): 5.5 min on 16 vCPUs (AMD EPYC)."]}}